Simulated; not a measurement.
{"formula": "OsBr2Cl8", "space_group": "C2/m", "property": "Bader charges", "method": {"name": "r²SCAN+rVV10, with Bader's analysis of the density", "program": "our DFT code", "known_error": "In our tests on over 100 crystals, our DFT code's and VASP's mean charges of an element differed by 0.01 e in the median, and by about 0.3 e at most, in perchlorates, where our DFT code's match a calculation with all the electrons."}, "notes": ["Sites are numbered by element in the order of the structure's list, and are given only where an element's atoms differ by 0.05 e or more.", "A Bader charge is not an oxidation state: in a salt it's usually smaller, and in an alloy it also counts how the atoms share the space.", "Our own script averages the atoms' charges, and gives any maximum of the density on a bond between two like atoms of a non-metal or metalloid to those atoms.", "Electrons between the atoms, as in an electride, count as an atom's unless the density has a maximum there.", "The values leave out spin–orbit coupling.", "The remaining notes are on the crystal's structure and ground state.", "Without a U, r²SCAN+rVV10 can turn an insulating oxide or halide with moments into a metal.", "The magnetic orders were compared without spin–orbit coupling, which is strong on Os, and can change which is lowest.", "r²SCAN+rVV10 can give a metal moments that are too large, or that the real one lacks, and can choose the wrong order."], "caution": "The crystal's structure or ground state is in some doubt; see the notes after the results.", "structure": {"cell": {"a": 15.412, "b": 6.811, "c": 6.172, "beta": 110.09}, "sites": [["Os", "2a", 0, 0, 0], ["Br", "4i", 0.2621, 0, 0.4776], ["Cl", "4i", 0.084, 0, 0.3946], ["Cl", "4i", 0.4124, 0, 0.5693], ["Cl", "8j", 0.0954, 0.2352, 0.9429]], "relaxed_in": "r²SCAN+rVV10", "starting_structure": "a calculated one from the Alexandria database"}, "values": {"mean_charges_e": {"Os": 1.71, "Br": 0.31, "Cl": -0.29}, "charges_of_unlike_sites_e": {"Cl1": -0.32, "Cl2": -0.13, "Cl3": -0.36}, "mean_basin_volumes_Å3": {"Os": 12.8, "Br": 30.8, "Cl": 27.1}}, "ground_state": {"method": "r²SCAN+rVV10", "program": "our DFT code", "energy_above_hull_meV_per_atom": 30, "magnetic_order": "antiferromagnetic"}, "notes_on_the_results": {"notes": ["The basins leave out 4% of the cell, where the density is under 0.001 electrons per bohr³.", "The remaining notes are on the crystal's structure and ground state.", "In its magnetic order, a distortion shifts atoms by up to 0.01 Å, which is averaged out in the structure that is given.", "The ground state's Fermi level lies about 0.3 eV below a gap of about 0.6 eV, with 2 holes between them for every 22 atoms. The crystal's molecules are separate and have unpaired electrons, so the run could miss a gap that needs those to stay on their own molecules, or the molecules to distort or pair up."]}, "run_times": {"this_property": ["Our DFT code, r²SCAN+rVV10 single point with Bader charges (22 atoms, 168 k-points, spin-polarised): 2.3 min on 16 vCPUs (Intel Xeon)."]}}